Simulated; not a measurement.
{"formula": "Sr3Zn2Ga9", "space_group": "Immm", "property": "optical response and colour of a metal", "method": {"name": "r²SCAN", "program": "dft", "known_error": "In our tests on 21 metals, its reflectance near 633 nm missed the measured one by 4 percentage points in the median, but by 19 to 28 in copper, TiN and AuAl₂, and in an earlier test by 38 in VN."}, "notes": ["The spectrum is that of independent particles, without local fields or spin–orbit coupling. The free electrons' damping isn't calculated, but taken as 0.1 eV. The transitions between bands are smeared by 0.1 eV, and their lifetimes, which would smooth peaks and dips, are left out.", "A reflectance is a flat surface's at normal incidence, and the colour is that of its mirror reflection in daylight. They and ε are means over polarisations. The film is free-standing and has that mean ε, and the sunlight is AM1.5G. The sphere is far smaller than the wavelength, and a value for a range is a mean over photon energy.", "The lowest plasmon is taken as the first energy at which ε₁ rises through zero with an ε₂ under 2, or under 5 if that zero is sharp. The strongest peak of energy loss can lie far higher. Over 8 eV ε₁ often grazes zero, so the plasmon can be many eV wide, and another zero could have counted. Its energy hasn't been tested against measurement."], "structure": {"cell": {"a": 4.435, "b": 9.931, "c": 13.15}, "sites": [["Sr", "2a", 0, 0, 0], ["Sr", "4i", 0, 0, 0.3112], ["Zn", "4h", 0, 0.2107, 0.5], ["Ga", "2d", 0.5, 0, 0.5], ["Ga", "8l", 0, 0.2751, 0.1462], ["Ga", "8l", 0, 0.367, 0.3403]], "relaxed_in": "r²SCAN", "starting_structure": "a calculated one from the Alexandria database"}, "values": {"unscreened_plasma_energy_of_free_electrons_eV": 4.49, "least_unscreened_plasma_energy_over_polarisations_eV": 3.94, "polarisation_of_plasmon_and_onset": "along c", "lowest_plasmon_eV": 12.92, "interband_onset_eV": null, "reflectance_percent": {"450 nm": 64, "550 nm": 64, "633 nm": 62, "650 nm": 61}, "permittivity_at_633_nm": {"ε1": -2.5, "ε2": 29}, "interband_ε2": {"0.5 eV": 98, "0.75 eV": 52, "1 eV": 36, "1.25 eV": 29, "1.5 eV": 25, "2 eV": 29, "3 eV": 15, "5 eV": 4.8}, "plasmonic_quality_−ε1/ε2_at_633_nm": 0.09, "colour_CIELAB": {"L*": 84, "a*": -1, "b*": 0, "C*": 1}, "sunlight_absorbed_by_an_opaque_piece_percent": 34, "daylight_through_a_10_nm_film_percent": 15, "width_of_hyperbolic_range_eV": 0.0, "absorption_of_a_small_sphere_in_water_um2_per_um3": {"400 to 700 nm": 12, "700 to 1350 nm": 4.7}, "mean_interband_ε2_from_800_to_2500_nm": 43}, "ground_state": {"method": "r²SCAN", "program": "dft", "energy_above_hull_meV_per_atom": 85, "magnetic_order": "none"}, "notes_on_the_results": {"notes": ["The free electrons' plasma energy is 4.49 eV (4.6 along a, 3.9 along b and 4.8 along c). The plasmon is given for light polarised along c, where the crystal conducts best. That polarisation's ε₁ first rises through zero at 1.36 eV, but with an ε₂ of 19 that is too damped to count as a plasmon. The lowest zero that is sharp, or has little loss, is the plasmon at 12.92 eV.", "For light polarised along c, the ε₂ of the transitions between bands is already over 1 at 0.3 eV, the lowest energy that is looked at, so no onset is given. A clear window, in which it stays under 1 just above the plasmon, is looked for only where the plasmon lies under 5 eV.", "At 633 nm, by axis, ε is 3.4 + 29i along a, −8.0 + 20i along b and −3.0 + 37i along c. Depending on the polarisation, it reflects 58% along a, 63% along b and 64% along c, a contrast of 6 points.", "The absorption of a small sphere of it in water has no strong, clear peak between 0.5 and 5 eV, but rises to 94 μm² per μm³ by 5 eV. The sphere's plasmon needs ε₁ near −3.5 and a small ε₂.", "From 1.37 eV to 2.09 eV, ε₁ is negative for one polarisation and positive for another. But to count as hyperbolic it has to be larger in size than ε₂ in both, and no such range is 0.05 eV wide. Within that stretch it comes nearest at 1.52 eV, where ε is −0.38 + 23i along a, −19 + 29i along b and 7.2 + 25i along c."]}, "run_times": {"this_property": ["r²SCAN single point with independent-particle optics (14 atoms, 288 k-points, 144-point k-mesh for the optics, 186 bands, k·p interpolation between the k-points): 60 s on 16 vCPUs (AMD EPYC)."]}}